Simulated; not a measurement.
{"formula": "Sr3CaAu4", "space_group": "Im-3m", "property": "relaxed structure and formation energy", "method": {"name": "r²SCAN", "program": "dft", "known_error": "On alloys and other crystals with few anions or none in our tests, it missed measured formation enthalpies by 0.05 eV per atom and volumes by 1.5% on average. Its competing phases and elements may have used any of our builds. Put on one zero, their energies agreed within 0.13 meV per atom in nine of ten, but about one magnetic run in fifty ended in another state."}, "notes": ["A learned potential took the relaxation's first steps, and DFT finished it. No distortion of lower symmetry was looked for, except any that an order of spins or orbitals brings, so the crystal may be unstable against one.", "The values with spin–orbit coupling rest on a further run, with no atom moved. All the others leave it out.", "The hull is built from a list of measured and predicted phases of these elements, in the same method. Most of those were relaxed by a learned potential and then loosely by DFT, which in a few left the potential's cell as it was.", "In our tests the cohesive energies of 22 transition metals missed by 0.4 eV per atom on average, and a compound carries its elements' errors in proportion.", "The states at the Fermi level are averaged over about 0.1 eV.", "The formation energy is relative to fcc Sr (ferromagnetic in r²SCAN, unlike the real metal; the moments lower that metal by about 8 meV per Sr atom), fcc Ca and fcc Au.", "Our list of phases has no other structure of this formula, so none was compared."], "values": {"formation_energy_eV_per_atom": -0.764, "energy_above_hull_meV_per_atom": 66, "cohesive_energy_eV_per_atom": 3.41, "band_gap_eV": 0.0, "states_at_fermi_level_per_eV_per_atom": 0.67, "unenhanced_sommerfeld_coefficient_mJ_per_K2_per_mol_of_atoms": 1.57, "density_g_per_cm3": 8.52, "volume_Å3_per_atom": 26.59, "magnetic_order": "none", "formation_energy_with_spin_orbit_eV_per_atom": -0.761, "band_gap_with_spin_orbit_eV": 0.0, "states_at_fermi_level_with_spin_orbit_per_eV_per_atom": 0.67, "dimensions_of_bonding": 3, "is_polar": false, "nearest_neighbours_Å": {"Ca–Au": 3.26, "Sr–Au": 3.26}, "neighbours": {"Sr": "8 Au at 3.26 Å, 4 Sr at 3.76 Å and 2 Ca at 3.76 Å", "Ca": "8 Au at 3.26 Å and 6 Sr at 3.76 Å", "Au": "6 Sr at 3.26 Å and 2 Ca at 3.26 Å"}, "shortest_distances_of_other_pairs_Å": {"Au–Au": 3.76}, "lowest_mixture_of_other_formulas": [{"formula": "SrAu", "space_group": "P2_1/m", "share_of_atoms": 0.75, "formation_energy_eV_per_atom": -0.822, "structure_is_from": "the Materials Project"}, {"formula": "CaAu", "space_group": "P2_1/m", "share_of_atoms": 0.25, "formation_energy_eV_per_atom": -0.853, "structure_is_by_analogy": true}], "energy_above_that_mixture_meV_per_atom": 66}, "structure": {"cell": {"a": 7.521}, "sites": [["Sr", "6b", 0, 0.5, 0.5], ["Ca", "2a", 0, 0, 0], ["Au", "8c", 0.25, 0.25, 0.25]], "relaxed_in": "r²SCAN", "before_relaxation": {"source": "a calculated one from the Alexandria database", "space_group": "Im-3m", "cell": {"a": 7.588}, "sites": [["Sr", "6b", 0, 0.5, 0.5], ["Ca", "2a", 0, 0, 0], ["Au", "8c", 0.25, 0.25, 0.25]]}}, "notes_on_the_results": {"notes": ["No lower state came from starting with parallel spins. The first, coarse run had moments, which died in the relaxation."]}, "run_times": {"relaxation_and_ground_state": ["The learned potential PET-MAD, first guess at the structure, which DFT may not use (8 atoms): 9 s on 4 vCPUs (Intel Xeon).", "r²SCAN single point, 5 runs (8 atoms): from 7 s (6×6×6 k-mesh, light settings) to 11 s (6×6×6 k-mesh, spin-polarised, light settings) on 4 vCPUs (AMD EPYC), summing to 47 s.", "r²SCAN relaxation, 2 runs (8 atoms, 6×6×6 k-mesh, spin-polarised, 3 steps): 8 s each on 16 vCPUs (AMD EPYC).", "r²SCAN single point with band energies (8 atoms, 6×6×6 k-mesh, bands at 50 k-points): 17 s on 4 vCPUs (AMD EPYC).", "r²SCAN single point with density of states (8 atoms, 5×5×5 k-mesh, 10×10×10 k-mesh for the density of states): 14 s on 4 vCPUs (AMD EPYC).", "r²SCAN+SOC single point with density of states (8 atoms, 5×5×5 k-mesh, 10×10×10 k-mesh for the density of states): 18 s on 16 vCPUs (AMD EPYC).", "Together these used 15 vCPU-minutes."]}}